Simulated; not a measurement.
{"formula": "C9H7FeO4", "space_group": "P-1", "property": "relaxed structure and formation energy", "method": {"name": "r²SCAN+rVV10", "program": "dft", "known_error": "On molecular and organic crystals with hydrogen in our tests, none with a Hubbard U, it put 14 formation energies 0.1 eV per atom below their measured enthalpies, and made volumes 5% too small, on average. Its competing phases and elements may have used any of our builds. Put on one zero, their energies agreed within 0.13 meV per atom in nine of ten, but about one magnetic run in fifty ended in another state."}, "notes": ["The hull is built from a list of measured and predicted phases of these elements, in the same method. Most of those were relaxed by a learned potential and then loosely by DFT, which in a few left the potential's cell as it was.", "In our tests the cohesive energies of 22 transition metals missed by 0.4 eV per atom on average, and a compound carries its elements' errors in proportion.", "The formation energy leaves out zero-point energy, which matters with so much hydrogen.", "The cohesive energy is relative to free atoms, and not to free molecules.", "An organic compound can lie far above the hull and still keep, since its bonds change only over high barriers.", "The groups are judged by their atoms' distances, and leave out bonds to metals.", "A label such as H1 counts that element's sites, in the structure's order.", "Our list of phases has no other structure of this formula, so none was compared.", "In a crystal of molecules, the gap in r²SCAN+rVV10 was typically 35 to 45% narrower than by G₀W₀ in our tests."], "structure": {"cell": {"a": 6.449, "b": 6.648, "c": 9.909, "alpha": 88.9, "beta": 87.16, "gamma": 74.06}, "sites": [["Fe", "2i", 0.0013, 0.4863, 0.3743], ["H", "2i", 0.1071, 0.4787, 0.8954], ["H", "2i", 0.178, 0.8014, 0.7539], ["H", "2i", 0.1693, 0.0342, 0.3948], ["H", "2i", 0.1719, 0.0232, 0.9816], ["H", "2i", 0.3845, 0.9538, 0.0977], ["H", "2i", 0.411, 0.8169, 0.942], ["H", "2i", 0.4512, 0.2607, 0.3473], ["C", "2i", 0.0038, 0.4215, 0.1715], ["C", "2i", 0.033, 0.7506, 0.7545], ["C", "2i", 0.1489, 0.1644, 0.3251], ["C", "2i", 0.1669, 0.6027, 0.4873], ["C", "2i", 0.1893, 0.2756, 0.6485], ["C", "2i", 0.2129, 0.4402, 0.2028], ["C", "2i", 0.2983, 0.8962, 0.0223], ["C", "2i", 0.3, 0.2815, 0.2992], ["C", "2i", 0.3247, 0.5899, 0.1476], ["O", "2i", 0.1918, 0.752, 0.0847], ["O", "2i", 0.3013, 0.6926, 0.4759], ["O", "2i", 0.3112, 0.1162, 0.6679], ["O", "2i", 0.4831, 0.4321, 0.8446]], "relaxed_in": "r²SCAN+rVV10", "before_relaxation": {"source": "a measured one from the Crystallography Open Database", "space_group": "P-1", "cell": {"a": 6.525, "b": 6.757, "c": 10.099, "alpha": 87.77, "beta": 86.47, "gamma": 73.75}, "sites": [["Fe", "2i", 0.0037, 0.488, 0.3754], ["H", "2i", 0.0902, 0.4894, 0.8909], ["H", "2i", 0.1567, 0.7989, 0.7546], ["H", "2i", 0.1677, 0.0513, 0.3902], ["H", "2i", 0.1886, 0.0042, 0.9761], ["H", "2i", 0.359, 0.9553, 0.0887], ["H", "2i", 0.4064, 0.8236, 0.9563], ["H", "2i", 0.4416, 0.2608, 0.3392], ["C", "2i", 0.0063, 0.4248, 0.1755], ["C", "2i", 0.0287, 0.7457, 0.7517], ["C", "2i", 0.1496, 0.1719, 0.327], ["C", "2i", 0.1659, 0.6048, 0.4868], ["C", "2i", 0.1895, 0.2736, 0.6471], ["C", "2i", 0.213, 0.4434, 0.2048], ["C", "2i", 0.2948, 0.8948, 0.0212], ["C", "2i", 0.2995, 0.2868, 0.2996], ["C", "2i", 0.3225, 0.5926, 0.1489], ["O", "2i", 0.1923, 0.7497, 0.0837], ["O", "2i", 0.2991, 0.693, 0.4752], ["O", "2i", 0.3094, 0.1179, 0.6663], ["O", "2i", 0.4877, 0.4288, 0.8426]]}}, "values": {"formation_energy_eV_per_atom": -0.348, "energy_above_hull_meV_per_atom": 270, "cohesive_energy_eV_per_atom": 5.21, "band_gap_eV": 2.14, "gap_is_direct": false, "least_direct_gap_eV": 2.17, "density_g_per_cm3": 1.91, "volume_Å3_per_atom": 9.71, "magnetic_order": "none", "covalent_groups_of_non_metals_per_formula_unit": {"C7H7O2": 1, "CO": 2}, "dimensions_of_bonding": 0, "is_polar": false, "nearest_neighbours_Å": {"H–C": 1.08, "C–O": 1.15, "C–C": 1.42, "Fe–C": 1.74}, "neighbours": {"Fe": "8 C at 1.74 to 2.14 Å and 1 Fe at 2.50 Å", "H1, H2, H3, H4, H5, H6 and H7": "1 C at 1.08 to 1.09 Å", "C1, C2, C3 and C8": "1 H at 1.08 Å, 2 C at 1.42 to 1.44 Å (C–C–C 108°) and 1 Fe at 2.06 to 2.14 Å", "C4": "1 O at 1.18 Å and 2 Fe at 1.89 and 1.90 Å", "C5": "1 O at 1.15 Å and 1 Fe at 1.74 Å (O–C–Fe 177°)", "C6": "3 C (1 at 1.42, 1 at 1.44 and 1 at 1.46 Å) and 1 Fe at 2.10 Å", "C7": "3 H at 1.09 Å and 1 O at 1.44 Å", "C9": "2 O at 1.21 and 1.34 Å and 1 C at 1.46 Å", "O1": "2 C at 1.34 and 1.44 Å (114° apart)", "O2, O3 and O4": "1 C at 1.15 to 1.21 Å"}, "lowest_mixture_of_other_formulas": [{"formula": "C", "share_of_atoms": 0.409}, {"formula": "H2O", "space_group": "R-3", "share_of_atoms": 0.381, "formation_energy_eV_per_atom": -1.067, "structure_is_from": "the Materials Project"}, {"formula": "Fe3O4", "space_group": "Fd-3m", "share_of_atoms": 0.111, "formation_energy_eV_per_atom": -1.677, "structure_is_from": "the Materials Project"}, {"formula": "CH4", "space_group": "I-43m", "share_of_atoms": 0.099, "formation_energy_eV_per_atom": -0.258, "structure_is_from": "the Materials Project"}], "energy_above_that_mixture_meV_per_atom": 270}, "measured": ["Measured at 150 K: a = 6.525 Å, b = 6.757 Å, c = 10.099 Å, α = 87.77°, β = 86.47° and γ = 73.75° (Scapens et al., Dalton transactions, 2007; COD 7005721). The relaxed volume is 4.3% smaller. In the measured cell, the relaxed fractional coordinates put every atom but H within 0.06 Å of its measured place, and every H within 0.20 Å. A measured place of H is often rough, above all where it was found with X-rays, which hardly see H and put it too near the atom that it is bonded to.", "Measured: volume 10.16 Å³/atom (150 K, diffraction)."], "notes_on_the_results": {"notes": ["DFT reaches this structure both by itself and after a learned potential has taken the relaxation's first steps. No distortion of lower symmetry was looked for, except any that an order of spins or orbitals brings, so the crystal may be unstable against one.", "The strongest bonds, judged by their lengths, form separate Fe₂H₁₄C₁₈O₈ groups, and the shortest contact between those is H–H at 2.29 Å. Between atoms other than H it is C–O at 3.03 Å.", "The formation energy is relative to ferromagnetic bcc Fe, H₂ molecules, graphite and O₂ molecules.", "No moments survive from a start with parallel spins.", "The band gap is indirect, from the zone-boundary point k = (0, 0, 0.5) to a point near k = (0.27, −0.15, 0.22). The least direct gap lies at a point near k = (0.27, −0.09, 0.21). Here k is in the reciprocal axes of the conventional cell."]}, "run_times": {"relaxation_and_ground_state": ["The learned potential PET-OMat, first guess at the structure, which DFT may not use (42 atoms): 23 s on 4 vCPUs (AMD EPYC).", "r²SCAN+rVV10 single point, 2 runs (42 atoms, 24 k-points, spin-polarised): 9 to 16 s each on 16 vCPUs (AMD EPYC).", "r²SCAN+rVV10 relaxation, 5 runs (42 atoms): from 10 s (24 k-points, 2 steps) to 29 s (24 k-points, 15 steps) on 16 vCPUs (AMD EPYC), summing to 86 s.", "r²SCAN+rVV10 single point with band energies, 3 runs (42 atoms, 24 k-points): from 9 s (bands at 30 k-points) to 24 s (bands at 134 k-points) on 16 vCPUs (AMD EPYC), summing to 48 s.", "Together these used 44 vCPU-minutes."]}}